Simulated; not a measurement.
{"formula": "LiOsO3", "space_group": "R-3c", "property": "electronic permittivity and Born charges", "method": {"name": "HSE06 perturbation theory, with the ions held, on the structure from r²SCAN, in its magnetic order", "program": "dft", "known_error": "In our tests of HSE06 on 15 magnetic insulators, beside four in which it gave no value or didn't finish, the electronic permittivity was typically 6% from the measured one, and no crystal's mean error was much over 10%, except in two compounds of Eu, whose values were 20 and 51% too high, but no tested crystal had a moment on a 4d or 5d metal."}, "notes": ["The indices and the reflectance, at normal incidence, hold well below the gap and above the vibrations, and the polarisability is by Clausius and Mossotti's relation. A single permittivity is a mean over directions, and the single index and the reflectance follow from the mean electronic permittivity. The principal indices are listed lowest first, and the birefringence is their spread.", "Tensors have x along a and y in the plane of a and b, and a Born tensor is that of the atom at its site's listed position, with a row for each direction of the field.", "The values leave out spin–orbit coupling.", "The remaining notes are on the crystal's structure and ground state.", "A real form can lie above another if it is made at high pressure or temperature. DFT can also misrank two forms, as r²SCAN puts rutile above anatase, and hcp Co above bcc.", "With spin–orbit coupling a gap in r²SCAN is usually too narrow, so it needn't be nearer the real one than the gap without.", "The magnetic orders were compared without spin–orbit coupling, which is strong on Os, and can change which is lowest.", "r²SCAN can choose the wrong magnetic order, or give one to a crystal that really has none."], "caution": "Some of these results are doubtful; see the notes after them.", "values": {"electronic_permittivity": 9.94, "refractive_index": 3.15, "principal_refractive_indices": [3.086, 3.086, 3.283], "birefringence": 0.197, "reflectance_below_the_gap": 0.269, "electronic_polarisability_Å3_per_formula_unit": 8.82, "electronic_permittivity_tensor": [[9.53, 0, 0], [0, 9.53, 0], [0, 0, 10.8]], "born_charges_e": [{"site": "Li", "mean": 1.13, "tensor": [[1.15, 0, 0], [0, 1.15, 0], [0, 0, 1.09]]}, {"site": "Os", "mean": 8.3, "tensor": [[7.95, -2.09, 0], [2.09, 7.95, 0], [0, 0, 9.0]]}, {"site": "O", "mean": -3.14, "tensor": [[-1.75, 0, 0], [0, -4.32, -2.52], [0, -2.64, -3.36]]}]}, "structure": {"cell": {"a": 5.1, "c": 13.145}, "sites": [["Li", "6a", 0, 0, 0.25], ["Os", "6b", 0, 0, 0], ["O", "18e", 0.3744, 0, 0.25]], "relaxed_in": "r²SCAN", "starting_structure": "a calculated one from the Materials Project"}, "ground_state": {"method": "r²SCAN", "program": "dft", "energy_above_hull_meV_per_atom": 7, "magnetic_order": "antiferromagnetic"}, "notes_on_the_results": {"notes": ["Where the gap without exact exchange is narrow or closed, as it is here, HSE06's electronic permittivity can be far off.", "The structure's stability wasn't tested in HSE06. In r²SCAN a vibration at Γ is imaginary, at 152i cm⁻¹.", "The remaining notes are on the crystal's structure and ground state.", "The crystal lies 7 meV per atom above another structure of this formula, one from the Materials Project in space group R3c.", "Without a U, the gap in r²SCAN of a compound with moments on an open d shell can be several times too narrow."]}, "run_times": {"this_property": ["HSE06 single point (10 atoms, 108 k-points, spin-polarised): 14 s on 16 vCPUs (Intel Xeon).", "HSE06 DFPT permittivity and Born charges with their ground state (10 atoms, 108 k-points, further k-points of its own for the field's response, spin-polarised): 7.2 min on 32 vCPUs (Intel Xeon).", "Together these used 3.9 vCPU-hours."]}}